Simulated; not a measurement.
{"formula": "AgGeSiP3", "space_group": "Cm", "property": "point defect", "of": {"defect": "interstitial H"}, "method": {"name": "HSE06 supercell at one k-point, with the atoms held where r²SCAN left them after a search in PBEsol, and corrected for its size", "program": "VASP 6.6.1, with our DFT code for the band gap and the permittivities, our DFT code for the step to the valence-band top, and pydefect 0.10.1 for the correction", "known_error": "Hydrogen's levels were 0.09 eV from measured ones on average in eight semiconductors; those tests had no host whose gap r²SCAN closes. Any check of this hybrid's levels against measurement, here or in the notes, used r²SCAN's step from the supercell's highest filled level to the valence-band top. None was repeated with the hybrid's own step, which is used here. That step is calculated in our DFT code, and is taken to be the same in VASP. At its one k-point the perfect supercell has relaxed to a structure that differs by 0.06 Å (root mean square) from the crystal's own cell. The band edges are that cell's, and the supercell's may differ, so the levels' places in the gap are less sure."}, "notes": ["Charges from +1 to −1 were calculated, in a supercell of 54 atoms whose images lie 11.3 Å apart. There, at one mean-value k-point, away from Γ, VASP relaxed twelve defect structures with PBEsol, and then, with r²SCAN, the best at each charge that the defect held. A relaxation stops, often at its first step in the second functional, once it is predicted to gain under 4 meV more in the first or 8 meV in the second, and that gain is counted. One that runs out of steps may have up to 50 meV left. The size correction (after Kumagai and Oba) uses a static permittivity of 12.0 to 12.7 by axis, from our DFT code's perturbation theory with r²SCAN. That functional gives this crystal next to no gap, so the permittivity is a rough one, from a coarse k-mesh that avoids the points of high symmetry, and with the response to a field in HSE06.", "Only its likeliest places were calculated, so a lower one may have been missed. Only the nearest neighbours are listed, so longer bonds may be left out."], "caution": "Some of these results are doubtful; see the notes after them.", "structure": {"cell": {"a": 12.743, "b": 3.753, "c": 5.608, "beta": 115.89}, "sites": [["Ag", "2a", 0, 0, 0], ["Ge", "2a", 0.3336, 0, 0.3368], ["Si", "2a", 0.6635, 0, 0.665], ["P", "2a", 0.1735, 0, 0.9139], ["P", "2a", 0.5033, 0, 0.2928], ["P", "2a", 0.8218, 0, 0.5803]], "relaxed_in": "r²SCAN", "starting_structure": "a calculated one from the Open Quantum Materials Database"}, "values": {"host_band_gap_eV": 0.31, "stable_charges": [1, -1], "further_charges_may_be_stable": true, "transition_levels": [{"charges": "+1/-1", "above_valence_band_eV": 0.22, "below_conduction_band_eV": 0.09}]}, "ground_state": {"method": "r²SCAN", "program": "our DFT code", "energy_above_hull_meV_per_atom": 22, "magnetic_order": "none"}, "notes_on_the_results": {"notes": ["VASP then ran HSE06 on two of the defect's structures and on the perfect cell, with the atoms held. Those are the states that were stable in r²SCAN or might become so, and the hybrid hasn't tested any other charge. The valence-band top is the perfect cell's highest level, moved by HSE06's own step from its k-point to the true top, and the gap of 0.3 eV is HSE06's by our DFT code. The step from the perfect cell's highest filled level to the valence-band top is 0.51 eV, by two HSE06 runs in our DFT code on r²SCAN's structures: the perfect supercell at its one k-point, and the crystal's own cell on a k-mesh. Having only one k-point shifts that level, usually downwards through the exact exchange, and counting the step from it cancels that error.", "As the Fermi level rises through the gap, the defect's charge goes from +1 to −1. (+1/−1) lies 0.22 eV above the valence-band top and 0.09 eV below the conduction-band bottom. It takes more than one electron at once, but there the charge 0 lies 0.07 eV higher by a hydrogen-like estimate, so near that a negative U isn't shown.", "Counting from the valence-band top, the study from r²SCAN's energies, in the same gap, has (+1/−1) at 0.20 eV.", "At a charge of +1, it has 1 P at 1.44 Å. At a charge of −1, it has 1 Si at 1.52 Å.", "The level (+1/−1) lies so near the conduction-band bottom that the charge −1 may not be stable.", "The remaining notes are on the crystal's structure and ground state.", "The ground state's bands, in r²SCAN, touch or overlap only slightly, and that functional can close a real gap."]}, "run_times": {"this_property": ["Our DFT code, r²SCAN single point (6 atoms, 72 k-points): 7 s on 4 vCPUs (Intel Xeon Platinum 8375C).", "Our DFT code, HSE06 single point with band energies, 2 runs (6 atoms, 135 k-points): 49 s (bands at 5 k-points) and 71 s (bands at 4 k-points) on 16 vCPUs (AMD EPYC).", "Our DFT code, r²SCAN single point with band energies (6 atoms, 144 k-points, bands at 4 k-points): 8 s on 4 vCPUs (Intel Xeon 6975P-C).", "Our DFT code, r²SCAN DFPT permittivity and Born charges with their ground state (6 atoms, 72 k-points): 14 s on one H100 GPU.", "Our DFT code, HSE06 DFPT permittivity and Born charges with their ground state (6 atoms, 72 k-points): 8.4 min on 16 vCPUs (Intel Xeon 6975P-C).", "Our DFT code, r²SCAN DFPT Γ-point phonons with their ground state (6 atoms, 72 k-points): 19 min on 4 vCPUs (Intel Xeon Platinum 8259CL).", "pydefect, finite-size charge corrections, 14 runs: 2 to 4 s each on 4 vCPUs (AMD EPYC), summing to 37 s.", "Our DFT code, HSE06 single point of the perfect supercell for the step to the valence-band top (54 atoms, 1 k-point): 27 s on 16 vCPUs (Intel Xeon).", "Our DFT code, HSE06 single point with band edges for the step to the valence-band top (6 atoms, 175 k-points): 27 s on 16 vCPUs (Intel Xeon).", "Its runs, timed or not, include those on the perfect crystal, and the semilocal search for the defect's structures."]}}